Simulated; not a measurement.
{"formula": "C8H7BrO3", "space_group": "C2/c", "property": "effective masses", "method": {"name": "r²SCAN+rVV10 without spin–orbit coupling or phonons, as the bare bands' conductivity masses, averaged over each edge's carriers at 300 K", "program": "The DFT code and BoltzTraP2 26.3.1"}, "notes": ["A carrier's mass is the harmonic mean over directions.", "The distance to the next band is the least at one k-point, among the states within 0.1 eV of the edge.", "A density-of-states mass gives the effective density of states at 300 K, and can lie under the conductivity mass where a band isn't parabolic.", "Values are capped at 50 mₑ. A heavier mass is only rough, and the interpolation's noise can make it far too light.", "Coordinates of k are in the reciprocal axes of the conventional cell.", "The remaining notes are on the crystal's structure and ground state.", "In a crystal of molecules, the gap in r²SCAN+rVV10 was typically 35 to 45% narrower than by G₀W₀ in our tests."], "structure": {"cell": {"a": 28.527, "b": 3.834, "c": 16.662, "beta": 119.65}, "sites": [["C", "8f", 0.0157, 0.1745, 0.3909], ["C", "8f", 0.0718, 0.4017, 0.1667], ["C", "8f", 0.1168, 0.3129, 0.822], ["C", "8f", 0.1174, 0.4154, 0.7417], ["C", "8f", 0.1608, 0.1438, 0.8913], ["C", "8f", 0.1633, 0.344, 0.733], ["C", "8f", 0.2064, 0.0764, 0.8833], ["C", "8f", 0.2076, 0.1755, 0.8047], ["H", "8f", 0.0042, 0.0543, 0.9159], ["H", "8f", 0.037, 0.3558, 0.4482], ["H", "8f", 0.0405, 0.104, 0.3608], ["H", "8f", 0.0817, 0.3699, 0.8285], ["H", "8f", 0.132, 0.4442, 0.1158], ["H", "8f", 0.2411, 0.0549, 0.4383], ["H", "8f", 0.243, 0.1252, 0.7984], ["O", "8f", 0.0312, 0.3418, 0.1827], ["O", "8f", 0.0705, 0.3102, 0.0948], ["O", "8f", 0.1662, 0.4364, 0.6582], ["Br", "8f", 0.1599, 0.0103, 0.4987]], "relaxed_in": "r²SCAN+rVV10", "starting_structure": "a measured one from the Crystallography Open Database"}, "values": {"electron_mass_mₑ": 11, "electron_masses_by_direction_mₑ": {"at 23° from the normal to the ab plane": 4.6, "along b": 23, "along [10−1]": 44}, "electron_density_of_states_mass_mₑ": 9.0, "effective_density_of_conduction_states_at_300_K_per_cm3": 6.7e+20, "conduction_bottom_at": "zone-boundary point k = (1, 0, 0)", "distance_to_the_next_conduction_band_eV": 0.0, "hole_mass_mₑ": 4.8, "hole_masses_by_direction_mₑ": {"along c": 2.0, "along b": 7.5, "normal to the bc plane": "over 50"}, "hole_density_of_states_mass_mₑ": 6.3, "effective_density_of_valence_states_at_300_K_per_cm3": 4e+20, "valence_top_at": "Γ", "distance_to_the_next_valence_band_eV": 0.0}, "ground_state": {"method": "r²SCAN+rVV10", "program": "dft", "energy_above_hull_meV_per_atom": 242, "magnetic_order": "none"}, "notes_on_the_results": {"notes": ["The valence band comes within 0.02 eV of its top at the zone-boundary point k = (1, 0, 0) too.", "Holes, whose edge lies at Γ: 2.05 mₑ along c, 7.49 along b and 110 normal to the bc plane, with a harmonic mean of 4.76. Their band comes within 0.02 eV of that edge at the zone-boundary point k = (1, 0, 0), where the gap counts as direct. Their density-of-states mass, with all bands and valleys, is 6.29 mₑ. At the edge's own wavevector, the next band lies 0.06 eV lower. Among the states within 0.1 eV of the edge, that vertical distance falls to zero.", "The remaining notes are on the crystal's structure and ground state.", "Its volume ends 7% smaller than in the measured structure from which it began. The calculation leaves out thermal and zero-point expansion."], "on_the_method": {"known_error": "We have no test on crystals of molecules or on bands as narrow as its electrons' and holes', whose masses depend strongly on the functional, and whose real carriers often hop as small polarons."}}, "run_times": {"this_property": ["r²SCAN+rVV10 single point with band energies, 6 runs (76 atoms, 20 k-points): from 18 s (bands at 1 k-point) to 2.3 min (bands at 320 k-points) on 16 vCPUs, summing to 6.2 min.", "BoltzTraP2, band interpolation and Boltzmann transport (76 atoms, 8 bands, 292 irreducible k-points): 3 s on 4 vCPUs (AMD EPYC).", "Together these used 99 vCPU-minutes."]}}